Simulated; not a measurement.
{"formula": "C2H6O2N4", "space_group": "P2_1/c", "property": "orbital make-up of the electronic states", "method": {"name": "r²SCAN+rVV10, with Löwdin's projections of the states", "program": "our DFT code", "known_error": "In our tests on 61 crystals, our DFT code and VASP agreed within 0.05 eV on a centre and 1 point on a share nine times in ten, but another choice of orbitals often changes a share by 10 to 60% of itself, and typically moves a centre by 0.1 eV, or by 0.3 for an early metal's d and 0.7 for a metal's p."}, "notes": ["Our DFT code projects the states on free atoms' orbitals, made orthogonal by Löwdin's method, and our own script averages over energy, so counts and shares are approximate.", "A shell's centre is the mean energy of the middle 80% of its filled states, over all its element's atoms, and its marks are the means around their 10% and 90% points. Its count includes its share of the bonds, so a formally empty shell has one too.", "Energies are from the valence-band top, and states are counted down to −12 eV. A shell may have gaps between its marks, so its centre is a mean and needn't be a level. Weight in a distant band can pull a mark far out, and the centre too.", "The shares of the highest filled and the lowest empty state are means over any states that are degenerate with them. Those within 0.3 eV can differ, since a flatter band nearby can outweigh that state.", "The rest of the states lies in shells that aren't named, such as most elements' outer s, or in no orbital, as between the atoms.", "The remaining notes are on the crystal's structure and ground state.", "In a crystal of molecules, the gap in r²SCAN+rVV10 was typically 35 to 45% narrower than by G₀W₀ in our tests."], "caution": "Some of these results are doubtful; see the notes after them.", "values": {"filled_shells": {"C 2p": {"electrons_per_atom": 2.0, "centre_eV": -6.55, "lower_mark_eV": -10.5, "upper_mark_eV": -2.7}, "H 1s": {"electrons_per_atom": 0.5, "centre_eV": -7.54, "lower_mark_eV": -10.9, "upper_mark_eV": -3.7}, "O 2p": {"electrons_per_atom": 4.7, "centre_eV": -3.39, "lower_mark_eV": -7.1, "upper_mark_eV": -0.6}, "N 2p": {"electrons_per_atom": 3.7, "centre_eV": -5.44, "lower_mark_eV": -10.1, "upper_mark_eV": -0.4}}, "shares_within_0.3_eV_of_the_valence_band_top_percent": {"N 2p": 65, "O 2p": 23, "C 2p": 4, "H 1s": 2, "the rest": 6}, "shares_within_0.3_eV_of_the_conduction_band_bottom_percent": {"C 2p": 42, "N 2p": 35, "O 2p": 17, "H 1s": 3, "the rest": 4}, "shares_of_the_highest_filled_state_percent": {"N 2p": 51, "O 2p": 37, "C 2p": 5, "H 1s": 2, "the rest": 5}, "shares_of_the_lowest_empty_state_percent": {"C 2p": 42, "N 2p": 34, "O 2p": 16, "H 1s": 4, "the rest": 4}}, "structure": {"cell": {"a": 3.509, "b": 14.182, "c": 5.042, "beta": 119.46}, "sites": [["C", "4e", 0.0946, 0.0485, 0.0063], ["H", "4e", 0.1569, 0.0648, 0.4301], ["H", "4e", 0.3125, 0.2128, 0.1107], ["H", "4e", 0.3169, 0.6857, 0.0357], ["O", "4e", 0.1328, 0.082, 0.7927], ["N", "4e", 0.2106, 0.0932, 0.2657], ["N", "4e", 0.3549, 0.1868, 0.313]], "relaxed_in": "r²SCAN+rVV10", "starting_structure": "a measured one from the Crystallography Open Database"}, "ground_state": {"method": "r²SCAN+rVV10", "program": "our DFT code", "energy_above_hull_meV_per_atom": 222, "magnetic_order": "none"}, "notes_on_the_results": {"notes": ["What a shell has below the lowest energy that is counted, as in the 2s bands of N, O and F, is left out, so its count can be short. That limit may run through a band here, so the marks and centres of C 2p, H 1s and N 2p may depend on it.", "The remaining notes are on the crystal's structure and ground state.", "Its volume ends 7% smaller than in the measured structure from which it began. The calculation leaves out thermal and zero-point expansion."]}, "run_times": {"this_property": ["Our DFT code, r²SCAN+rVV10 single point with density of states (28 atoms, 144 k-points, 832-point k-mesh for the density of states): 40 s on 16 vCPUs (Intel Xeon)."]}}